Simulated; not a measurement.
{"formula": "BaCa2Se3", "space_group": "P-3m1", "property": "infrared spectrum", "method": {"name": "r²SCAN+rVV10, from the harmonic vibrations at Γ and the Born charges, with the response to a field in r²SCAN", "program": "dft", "known_error": "In our tests of r²SCAN on 200 measured infrared and Raman lines of 41 crystals, half of the frequencies were within 1.6% and nine in ten within 7%, soft ones worst, but no intensity was compared with a measurement."}, "notes": ["By symmetry, the optical modes are 2A1g + 2Eg, seen in Raman spectra alone; and 3A2u + 3Eu, seen in infrared spectra alone.", "Only a few kinds of bond are examined in naming a mode's motion, so it may also stretch others.", "The lines are at their harmonic, transverse frequencies. Stability away from Γ wasn't calculated. Intensities are areas, averaged over directions and for a mole of the formula as it's written. A relative one has the largest as 100, and is null where symmetry forbids the line. Brackets give the direction of the field that is absorbed. Only the main shares of the kinetic energy are given.", "The remaining notes are on the crystal's structure and ground state.", "The gap in r²SCAN+rVV10 is typically 20 to 30% too narrow, by our tests."], "structure": {"cell": {"a": 4.334, "c": 10.692}, "sites": [["Ba", "1a", 0, 0, 0], ["Ca", "2d", "1/3", "2/3", 0.3449], ["Se", "1b", 0, 0, 0.5], ["Se", "2d", "1/3", "2/3", 0.8091]], "relaxed_in": "r²SCAN+rVV10", "starting_structure": "a calculated one from the Open Quantum Materials Database"}, "values": {"infrared_active_lines": 6, "strongest_line_cm-1": 168, "its_intensity_km_per_mol": 962, "total_intensity_km_per_mol": 1602, "highest_polar_longitudinal_frequency_cm-1": 249, "lines": [{"frequency_cm-1": 77, "symmetry": "Eu (⊥ c)", "relative_intensity": 2, "raman_active": false, "kinetic_energy": "Ba 50%, Se 36%"}, {"frequency_cm-1": 94, "symmetry": "Eg", "relative_intensity": null, "raman_active": true, "kinetic_energy": "Se 76%, Ca 24%"}, {"frequency_cm-1": 112, "symmetry": "A2u (∥ c)", "relative_intensity": 7, "raman_active": false, "kinetic_energy": "Se 55%, Ba 43%"}, {"frequency_cm-1": 122, "symmetry": "Eu (⊥ c)", "relative_intensity": 9, "raman_active": false, "kinetic_energy": "Se 81%, Ba 19%"}, {"frequency_cm-1": 133, "symmetry": "A1g", "relative_intensity": null, "raman_active": true, "kinetic_energy": "Se 86%"}, {"frequency_cm-1": 152, "symmetry": "A2u (∥ c)", "relative_intensity": 32, "raman_active": false, "kinetic_energy": "Se 69%, Ca 17%"}, {"frequency_cm-1": 161, "symmetry": "Eg", "relative_intensity": null, "raman_active": true, "kinetic_energy": "Ca 76%, Se 24%", "motion": "stretches Ca–Se"}, {"frequency_cm-1": 168, "symmetry": "Eu (⊥ c)", "relative_intensity": 100, "raman_active": false, "kinetic_energy": "Ca 68%, Se 31%", "motion": "stretches Ca–Se"}, {"frequency_cm-1": 210, "symmetry": "A2u (∥ c)", "relative_intensity": 16, "raman_active": false, "kinetic_energy": "Ca 63%, Se 24%", "motion": "stretches Ca–Se"}, {"frequency_cm-1": 248, "symmetry": "A1g", "relative_intensity": null, "raman_active": true, "kinetic_energy": "Ca 86%", "motion": "stretches Ca–Se"}]}, "ground_state": {"method": "r²SCAN+rVV10", "program": "dft", "energy_above_hull_meV_per_atom": 37, "magnetic_order": "none"}, "notes_on_the_results": {"notes": ["The Born charges, as means over directions and each element's atoms, are 2.58 for Ba, 2.35 for Ca and −2.43 for Se."]}, "run_times": {"this_property": ["r²SCAN+rVV10 finite-difference Γ-point phonons with their ground state (6 atoms, 72 k-points): 25 s on 16 vCPUs (Intel Xeon).", "r²SCAN DFPT permittivity and Born charges with their ground state (6 atoms, 72 k-points, further k-points of its own for the field's response): 44 s on 4 vCPUs (AMD EPYC).", "Together these used 9.6 vCPU-minutes."]}}